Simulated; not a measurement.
{"formula": "Sr6Bi2O11", "space_group": "P1", "property": "Pockels effect", "method": {"name": "r²SCAN perturbation theory for χ⁽²⁾, the Raman tensors, the Born charges and the vibrations at Γ, in a clamped cell at 0 K and at low optical frequency", "program": "The DFT code, with our own scripts for combining those by Veithen, Gonze and Ghosez's formula", "known_error": "In our tests on ten bulk crystals with gaps over 1.5 eV in r²SCAN, a main entry was typically 16% from the measured one and 0.6 to 1.3 times it, but three or four times off against films of AlN and GaN, and other entries were rougher."}, "notes": ["r is in Voigt's notation, with x along a and y in the plane of a and b. Symmetry gives the entries that aren't listed, and all change sign in the inverted crystal.", "Each largest value is over all polarisations of the light and directions of the field. The field's sense, which isn't given, is the one that makes r positive, and its parts' signs follow that.", "A field E changes the refractive index n by −n³rE/2.", "The electrons' and the ions' parts are given for the six largest entries only.", "Where a cation has a lone pair, as Pb, Bi and Sn can, r²SCAN can greatly overstate the polar distortion, as it did in PbTiO₃ and Sn₂P₂S₆.", "The tests that give the known error had no compound of Bi.", "The values leave out spin–orbit coupling.", "The remaining notes are on the crystal's structure and ground state.", "The gap in r²SCAN is typically 20 to 30% too narrow, by our tests."], "structure": {"cell": {"a": 6.062, "b": 6.078, "c": 19.614, "alpha": 81.72, "beta": 82.38, "gamma": 60.26}, "sites": [["Sr", "1a", 0, 0, 0], ["Sr", "1a", 0.0226, 0.0851, 0.8166], ["Sr", "1a", 0.1755, 0.2592, 0.4023], ["Sr", "1a", 0.2254, 0.3612, 0.2188], ["Sr", "1a", 0.3082, 0.315, 0.0292], ["Sr", "1a", 0.3824, 0.4451, 0.6904], ["Sr", "1a", 0.4676, 0.5898, 0.5008], ["Sr", "1a", 0.5226, 0.6326, 0.3185], ["Sr", "1a", 0.6603, 0.7204, 0.9012], ["Sr", "1a", 0.6848, 0.801, 0.7186], ["Sr", "1a", 0.8238, 0.8909, 0.5278], ["Sr", "1a", 0.8713, 0.0465, 0.1902], ["Bi", "1a", 0.0212, 0.2485, 0.6094], ["Bi", "1a", 0.3383, 0.4038, 0.8598], ["Bi", "1a", 0.675, 0.6806, 0.1094], ["Bi", "1a", 0.8461, 0.9556, 0.3592], ["O", "1a", 0.0214, 0.6814, 0.1095], ["O", "1a", 0.0381, 0.526, 0.7933], ["O", "1a", 0.0817, 0.678, 0.9272], ["O", "1a", 0.0919, 0.0686, 0.295], ["O", "1a", 0.1524, 0.6894, 0.4186], ["O", "1a", 0.1639, 0.053, 0.5247], ["O", "1a", 0.1839, 0.4853, 0.5822], ["O", "1a", 0.2193, 0.1048, 0.6949], ["O", "1a", 0.231, 0.1444, 0.9131], ["O", "1a", 0.44, 0.6613, 0.8019], ["O", "1a", 0.4773, 0.8223, 0.0237], ["O", "1a", 0.5106, 0.0535, 0.1376], ["O", "1a", 0.5295, 0.212, 0.3041], ["O", "1a", 0.546, 0.5383, 0.1953], ["O", "1a", 0.5988, 0.1208, 0.7951], ["O", "1a", 0.6114, 0.8392, 0.4236], ["O", "1a", 0.6348, 0.2925, 0.9268], ["O", "1a", 0.6765, 0.5943, 0.6102], ["O", "1a", 0.7474, 0.2476, 0.4244], ["O", "1a", 0.7833, 0.0866, 0.635], ["O", "1a", 0.9076, 0.3078, 0.0813], ["O", "1a", 0.9231, 0.6827, 0.291]], "relaxed_in": "r²SCAN", "starting_structure": "a guess, made by putting other elements into another crystal's structure, and relaxing or resizing it with learned potentials"}, "values": {"largest_r_pm_per_V": 2.1, "largest_n3r_pm_per_V": 16.4, "largest_n3r_over_the_permittivity_along_the_field_pm_per_V": 1.32, "of_the_largest_r": {"light_polarised": "at θ = 40° from z and φ = −109° from x", "field": "at θ = 49° from z and φ = −173° from x", "electrons_part_pm_per_V": 1.13, "ions_part_pm_per_V": 0.97, "clamped_permittivity_along_the_field": 12.5}, "r_pm_per_V": {"r31": 1.13, "r43": 0.99, "r32": 0.93, "r41": -0.87, "r63": -0.65, "r22": -0.48, "r53": 0.48, "r11": -0.34, "r23": -0.33, "r21": 0.25, "r13": 0.24, "r42": 0.21, "r61": -0.18, "r51": -0.17, "r12": -0.17, "r62": 0.16, "r33": -0.06, "r52": 0.06}, "electrons_parts_pm_per_V": {"r31": 0.46, "r43": 0.61, "r32": 0.6, "r41": -0.39, "r63": -0.4, "r22": -0.15}, "ions_parts_pm_per_V": {"r31": 0.67, "r43": 0.38, "r32": 0.32, "r41": -0.48, "r63": -0.25, "r22": -0.32}, "refractive_indices_for_light_polarised": {"at θ = 89° from z and φ = 161° from x": 1.942, "at θ = 60° from z and φ = 71° from x": 1.957, "at θ = 30° from z and φ = −107° from x": 1.986}}, "ground_state": {"method": "r²SCAN", "program": "dft", "energy_above_hull_meV_per_atom": 0, "magnetic_order": "none"}, "notes_on_the_results": {"notes": ["The electrons' response keeps r²SCAN's own gap, which is about 2.1 eV on its k-mesh, though a mesh can miss the band edges. The cell is clamped, as above its acoustic resonances, so the part that a piezoelectric strain adds is left out.", "The product n³r is largest for about the same light and field as r.", "The ratio of n³r to the clamped permittivity along the field is largest for about the same light and field as r."]}, "run_times": {"this_property": ["r²SCAN DFPT Raman tensors and χ⁽²⁾ with their ground state (38 atoms, 32 k-points, further k-points of its own for the field's response): 8.0 min on 16 vCPUs (AMD EPYC).", "r²SCAN DFPT Γ-point phonons, permittivity and Born charges with their ground state (38 atoms, 30 k-points, further k-points of its own for the field's response): 15 min on 16 vCPUs (Intel Xeon).", "Together these used 6.1 vCPU-hours."]}}